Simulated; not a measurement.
{"formula": "Ba7RhAu4", "space_group": "Cm", "property": "Bader charges", "method": {"name": "r²SCAN, with Bader's analysis of the density", "program": "our DFT code", "known_error": "In our tests on over 100 crystals, our DFT code's and VASP's mean charges of an element differed by 0.01 e in the median, and by about 0.3 e at most, in perchlorates, where our DFT code's match a calculation with all the electrons."}, "notes": ["Sites are numbered by element in the order of the structure's list, and are given only where an element's atoms differ by 0.05 e or more.", "A Bader charge is not an oxidation state: in a salt it's usually smaller, and in an alloy it also counts how the atoms share the space.", "Our own script averages the atoms' charges, and gives any maximum of the density on a bond between two like atoms of a non-metal or metalloid to those atoms.", "Electrons between the atoms, as in an electride, count as an atom's unless the density has a maximum there.", "The values leave out spin–orbit coupling."], "structure": {"cell": {"a": 15.367, "b": 4.568, "c": 13.832, "beta": 105.69}, "sites": [["Ba", "2a", 0, 0, 0], ["Ba", "2a", 0.068, 0, 0.5524], ["Ba", "2a", 0.2818, 0, 0.4036], ["Ba", "2a", 0.3794, 0, 0.7225], ["Ba", "2a", 0.5359, 0, 0.2629], ["Ba", "2a", 0.6895, 0, 0.8206], ["Ba", "2a", 0.7537, 0, 0.1298], ["Rh", "2a", 0.1388, 0, 0.1966], ["Au", "2a", 0.0348, 0, 0.7753], ["Au", "2a", 0.3346, 0, 0.9604], ["Au", "2a", 0.7294, 0, 0.5828], ["Au", "2a", 0.9113, 0, 0.3418]], "relaxed_in": "r²SCAN", "starting_structure": "a calculated one from the Alexandria database"}, "values": {"mean_charges_e": {"Ba": 1.09, "Rh": -1.74, "Au": -1.48}, "charges_of_unlike_sites_e": {"Ba1": 1.05, "Ba2": 1.09, "Ba3": 1.11, "Ba4": 1.12, "Ba5": 1.07, "Ba6": 1.11, "Ba7": 1.09, "Au1": -1.53, "Au2": -1.46, "Au3": -1.59, "Au4": -1.33}, "mean_basin_volumes_Å3": {"Ba": 34.1, "Rh": 40.7, "Au": 47.0}}, "ground_state": {"method": "r²SCAN", "program": "our DFT code", "energy_above_hull_meV_per_atom": 30, "magnetic_order": "none"}, "repeats": [{"of": "Bader's analysis", "report": ["The program critic2 divided VASP's r²SCAN density of our DFT code's structure among the atoms by Bader's method.", "Bader charges, in e, as each element's mean: Ba +1.08, Rh −1.72 and Au −1.47.", "Where an element's atoms differ, their charges by site are: Ba1 +1.05, Ba2 +1.09, Ba3 +1.10, Ba4 +1.12, Ba5 +1.05, Ba6 +1.10, Ba7 +1.08, Au1 −1.52, Au2 −1.45, Au3 −1.58 and Au4 −1.31."]}], "run_times": {"this_property": ["Our DFT code, r²SCAN single point with Bader charges (12 atoms, 225 k-points): 45 s on 16 vCPUs (AMD EPYC)."]}}